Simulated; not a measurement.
{"formula": "SbS2", "space_group": "C2/m", "property": "Seebeck coefficient against doping and temperature", "of": {"carriers": "holes"}, "method": {"name": "Boltzmann equation at a constant relaxation time, on r²SCAN's bands with spin–orbit coupling and without rVV10", "program": "The DFT code and BoltzTraP2 26.3.1", "known_error": "In our tests on 18 doped crystals with gaps under 1 eV in r²SCAN, it missed 76 measured coefficients by 24 μV/K in the median, and nine in ten by under 100."}, "notes": ["BoltzTraP2 interpolated the bands from 616 k-points that symmetry leaves distinct, and misses further points near the edges by about 1 meV.", "Each mass is that of one parabolic band with as many holes and the same conductivity or Seebeck coefficient. Those are of the holes alone, and count the undoped crystal's own among them.", "The values without an axis are for grains of all orientations side by side. In so low a symmetry the axes are the conductivity's principal ones, which are found anew at each doping and temperature.", "While one sign of carrier conducts, the coefficient depends on how the relaxation time changes with energy, and not on its length. The second set of values has scattering in proportion to the density of states, which in doped crystals missed measurements by more, nearly always falling short, and sometimes had the wrong sign.", "Doping only moves the Fermi level in the static crystal's bands, which is crude at 10²¹ per cm³. Phonon drag and polarons are left out, and whether the crystal can be so doped or so heated isn't calculated.", "The remaining notes are on the crystal's structure and ground state.", "Without spin–orbit coupling, a narrow gap in r²SCAN+rVV10 of a compound of Sb, Te, Hg or Tl can be too wide as well as too narrow."], "caution": "Some of these results are doubtful; see the notes after them.", "values": {"net_doping_per_cm3": [1e+18, 1e+19, 1e+20, 1e+21], "seebeck_coefficient_microvolt_per_K": {"300 K": [582, 389, 225, 99], "600 K": [722, 525, 332, 154], "900 K": [208, 558, 376, 184]}, "seebeck_coefficient_with_scattering_by_density_of_states_microvolt_per_K": {"300 K": [448, 254, 89, 44], "600 K": [594, 399, 213, 89], "900 K": [-233, 434, 290, 130]}, "seebeck_coefficient_by_axis_microvolt_per_K": {"best conducting": {"300 K": [576, 383, 224, 102], "600 K": [727, 530, 336, 157], "900 K": [84, 563, 380, 187]}, "second": {"300 K": [573, 380, 219, 103], "600 K": [724, 526, 334, 159], "900 K": [406, 569, 380, 189]}, "third": {"300 K": [615, 420, 238, 86], "600 K": [711, 514, 319, 138], "900 K": [240, 527, 360, 170]}}, "conductivity_over_relaxation_time_1e18_per_ohm_m_s": {"300 K": [0.041, 0.41, 3.8, 31], "600 K": [0.032, 0.32, 3.1, 27], "900 K": [0.056, 0.27, 2.6, 24]}, "conductivity_over_relaxation_time_by_axis_1e18_per_ohm_m_s": {"best conducting": {"300 K": [0.058, 0.57, 5.3, 46], "600 K": [0.044, 0.44, 4.4, 40], "900 K": [0.085, 0.38, 3.7, 34]}, "second": {"300 K": [0.043, 0.42, 3.8, 30], "600 K": [0.032, 0.32, 3.1, 27], "900 K": [0.048, 0.27, 2.6, 24]}, "third": {"300 K": [0.023, 0.23, 2.3, 18], "600 K": [0.019, 0.19, 1.9, 15], "900 K": [0.036, 0.15, 1.5, 12]}}, "undoped_seebeck_coefficient_microvolt_per_K": {"600 K": -259, "900 K": -203}, "undoped_seebeck_coefficient_with_scattering_by_density_of_states_microvolt_per_K": {"600 K": -627, "900 K": -448}, "undoped_seebeck_coefficient_by_axis_microvolt_per_K": {"best conducting": {"600 K": -505, "900 K": -373}, "second": {"600 K": 3, "900 K": 30}, "third": {"600 K": 66, "900 K": 37}}, "undoped_conductivity_over_relaxation_time_1e18_per_ohm_m_s": {"600 K": 0.0014, "900 K": 0.058}, "undoped_conductivity_over_relaxation_time_by_axis_1e18_per_ohm_m_s": {"best conducting": {"600 K": 0.0022, "900 K": 0.1}, "second": {"600 K": 0.001, "900 K": 0.04}, "third": {"600 K": 0.00087, "900 K": 0.032}}, "undoped_carriers_of_each_sign_per_cm3": {"600 K": 1.5e+16, "900 K": 7.2e+17}, "fermi_level_below_the_valence_band_top_eV": {"300 K": [-0.09, -0.03, 0.04, 0.14], "600 K": [-0.28, -0.16, -0.04, 0.11], "900 K": [-0.47, -0.31, -0.13, 0.07]}, "conductivity_mass_in_electron_masses": {"300 K": [0.69, 0.69, 0.74, 0.91], "600 K": [0.89, 0.89, 0.91, 1.0], "900 K": [1.1, 1.1, 1.1, 1.2]}, "seebeck_mass_in_electron_masses": {"300 K": [2.0, 2.1, 2.6, 3.6], "600 K": [3.0, 3.0, 3.0, 3.2], "900 K": [2.9, 2.9, 2.9, 2.8]}, "highest_power_factor_over_relaxation_time_1e10_W_per_m_K2_s": {"300 K": 32, "600 K": 65, "900 K": 81}, "doping_at_that_power_factor_per_cm3": {"300 K": 6e+20, "600 K": 9e+20, "900 K": 1e+21}, "seebeck_coefficient_at_that_power_factor_microvolt_per_K": {"300 K": 124, "600 K": 163, "900 K": 184}, "gap_of_these_bands_eV": 0.93}, "structure": {"cell": {"a": 13.69, "b": 3.926, "c": 5.507, "beta": 109.3}, "sites": [["Sb", "4i", 0.1413, 0, 0.2554], ["S", "4i", 0.2185, 0, 0.7258], ["S", "4i", 0.4944, 0, 0.6824]], "relaxed_in": "r²SCAN+rVV10", "starting_structure": "a calculated one from the Alexandria database"}, "ground_state": {"method": "r²SCAN+rVV10", "program": "dft", "energy_above_hull_meV_per_atom": 27, "magnetic_order": "none"}, "notes_on_the_results": {"notes": ["The undoped crystal's own electrons and holes change the coefficient by 10 μV/K or more up to 10¹⁹ per cm³ at 900 K, and the second set's often at heavier doping and lower temperature too. Those values hang on the gap, and on giving electrons and holes the same relaxation time. r²SCAN usually makes a gap too narrow. HSE06 gives these bands a gap of 1.34 eV.", "The bands have a gap of 0.93 eV, against a gap of 0.94 eV without spin–orbit coupling.", "Within 0.3 eV of their top, the valence bands have maxima at a point near k = (0.01, 0.49, −0.5) (2 valleys), at a point near k = (0.4, 0, −0.5) (2 valleys, 0.07 eV lower) and at a point near k = (0.54, 0.31, 0.33) (4 valleys, 0.07 eV lower). Here k is in the reciprocal axes of the conventional cell. Valleys with a barrier of under 15 meV between them count as one.", "The undoped values hang on the gap, and the coefficient above all on the assumption that electrons and holes have the same relaxation time. At 600 K they hold only for a perfect crystal, since a real one's defects can outnumber so few carriers. At 300 K the gap is too wide for the sums to give them.", "The highest power factor is sought among the dopings of 10¹⁷ to 10²¹ per cm³ that give the coefficient the carriers' own sign, and leave the Fermi level within 0.5 eV of the gap. At 900 K it is still rising at one of those limits.", "The remaining notes are on the crystal's structure and ground state.", "Another structure of this formula, one built by analogy with a form of BiS₂, in space group C2/m too but with its atoms arranged differently, lies 20 meV per atom below the crystal."]}, "run_times": {"this_property": ["r²SCAN single point, 2 runs (6 atoms): 7 s (64 k-points) and 15 s (315 k-points) on 4 vCPUs (AMD EPYC).", "r²SCAN single point with band energies, 3 runs (6 atoms, 64 k-points): from 7 s (bands at 10 k-points) to 14 s (bands at 113 k-points) on 4 vCPUs (AMD EPYC), summing to 28 s.", "r²SCAN+SOC single point with band energies, 3 runs (6 atoms, 64 k-points): from 10 s (bands at 88 k-points) to 27 s (bands at 264 k-points) on 16 vCPUs (AMD EPYC), summing to 59 s.", "BoltzTraP2, band interpolation and Boltzmann transport (6 atoms, 5 bands, 616 irreducible k-points): 7 s on 4 vCPUs (AMD EPYC).", "BoltzTraP2, band interpolation and search for valleys (6 atoms, 5 bands, 616 irreducible k-points): 6 s on 4 vCPUs (AMD EPYC).", "Together these used 20 vCPU-minutes."]}}